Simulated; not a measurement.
{"material": "perovskite SrTiO₃ with 1 Na for Sr and 1 F for O in 8 formula units, in the lowest arrangement found, stress-free", "wanted": "its permittivity, soft modes and gap, as a capacitor's dielectric", "series": ["perovskite SrTiO₃ with n times 1 Na for Sr and 1 F for O, in the lowest arrangement found, stress-free: the share changes", "perovskite ATiO₃ with 1 Na for A and 1 F for O in 8 formula units, in the lowest arrangement found, stress-free: A changes", "perovskite SrMO₃ with 1 Na for Sr and 1 F for O in 8 formula units, in the lowest arrangement found, stress-free: M changes"], "method": "Plane-wave PAW DFT in VASP 6.6.1 (a patched build, r10 and r13), at 0 K and without spin, in a neutral periodic cell, Sr₇NaTi₈O₂₃F. It has a cutoff of 600 eV, mostly the GW potentials, a correction for Pulay stress, and 8 k-points, moved a quarter of a step off Γ. The learned potential PET-MAD relaxed all 2 distinct arrangements of the added and missing atoms. It then searched for distortions from 35 shaken starts, and PBEsol relaxed its lowest 2 minima and went on from the lowest. Each functional relaxed the atoms and the lattice itself, and went on downhill wherever a vibration at Γ was unstable, alone or with a strain, whose stiffness was taken from the learned potential. So only distortions with this cell's period were tried. Force constants are by central differences: along all 117 directions in PBEsol, and along the soft and polar ones (22 in r²SCAN+rVV10 and 23 in the LDA) in the others, with PBEsol's between the rest. Optical permittivities and Born charges are by perturbation theory, which VASP doesn't have for meta-GGAs. So each permittivity that is labelled r²SCAN+rVV10 has that functional's structure and forces, but PBEsol's optical part and Born charges on that structure. For fields of 1 MV/cm, the atoms are relaxed at fixed strain under the field's forces on their zero-field Born charges, with the symmetry that the field leaves. Gaps are on a finer mesh through Γ. A hybrid's is for the r²SCAN+rVV10 structure, as PBEsol's gap there plus the hybrid's change from it on a coarse mesh. The dielectric-dependent hybrid is PBE0 with its share of exact exchange set to 1 over PBEsol's mean optical permittivity there. In r²SCAN+rVV10 the force on an atom of Na has a numerical ripple as it crosses the real-space grid. That was measured by sliding the whole crystal rigidly, at one k-point, and taken off the force constants, though some of it remains in the structure and in the values in a field. ", "definitions": "Permittivities are relative and at fixed strain, for one domain with classical ions at 0 K, and have no part from moving walls, hopping defects or carriers. a, b and c are the conventional axes of the ideal perovskite structure, as this cell deforms them. Where it shears them, values along a, b and c are along the three perpendicular directions that lie nearest to them. A mean is a third of the trace. A numerical range is for every force constant being 0.1 eV/Å² stiffer or softer, and a permittivity is given as over a value where a direction that carries a dipole is too flat to resolve. The permittivity between two fields is the change in electric displacement over the change in field, each applied to the relaxed cell. An axis's soft mode is the lowest transverse vibration that gives at least a tenth of the ions' permittivity along it, or else the one that gives most. Where several give about a tenth, a slight change in the forces can change which that is. A negative frequency is an imaginary one. A polar distortion is one that allows a polarisation which the ions on their ideal sites wouldn't, and may be only a dopant's off-centring. Shifts are from the nearest ideal sites, less the anions' mean shift. Their polarisation has no part from the electrons, and includes that of the atoms that move around a dopant or vacancy, which isn't ferroelectricity. Space groups hold within 0.012 Å, and coordinations are Hoppe's effective ones. A cell's framework is the bonds of the cations on Ti's sites, up to 1.3 times each one's mean length. The cell counts as its phase while it keeps most of the ideal framework's bonds, gains few others, and keeps roughly its shape, so it may be tilted, distorted, or rebuilt around a dopant.", "known_errors": ["Against measurements, where the first method is judged by marks that were set beforehand. In these checks alone, a cell with any polar distortion counts as having a 1/ε of 0, since none of the measured crystals is ferroelectric.", "1/ε of titanates and KTaO₃ at room temperature, in r²SCAN+rVV10, PBEsol and the LDA: 5 values are off by a mean 46%, 61% and 32%, or with signs −43%, −61% and −12% (mark 20%). That misses. Scored again afterwards, with each polar cell's own permittivity: 5 values are off by a mean 36%, 42% and 32%, or with signs −33%, −41% and −12%.", "1/ε of rutile, titanates and BaZrO₃ under 50 K, in r²SCAN+rVV10, PBEsol and the LDA: 6 values are off by a mean 32%, 49% and 31%, or with signs −27%, −49% and −2.7% (mark 20%). That misses.", "1/ε between undoped oxides or their axes, in r²SCAN+rVV10, PBEsol and the LDA: 20 changes are off by 23%, 24% and 26% of their mean size (mark 50%); the sign is right in 20, 20 and 20 of 20 (mark 80%). That passes. Scored again afterwards, with each polar cell's own permittivity: 20 changes are off by 24%, 26% and 26% of their mean size; the sign is right in 20, 19 and 20 of 20.", "1/ε with doping or alloying, in rutile, perovskites and MgO, where Al in rutile has only a sign, in r²SCAN+rVV10, PBEsol and the LDA: 7 changes are off by 132%, 122% and 136% of their mean size (mark 50%); the sign is right in 8, 5 and 7 of 10 (mark 80%). That misses. Scored again afterwards, with each polar cell's own permittivity: 7 changes are off by 62%, 72% and 63% of their mean size; the sign is right in 8, 6 and 7 of 10.", "Whether a crystal, alloy or strained film is ferroelectric when cold, in r²SCAN+rVV10, PBEsol and the LDA: it's right in 17, 15 and 17 of 19 (mark 80%). That passes.", "SrTiO₃'s permittivity between ±1 MV/cm at room temperature, from a fit that is probably extrapolated, and which of two directions in rutile a field lowers more, in r²SCAN+rVV10, PBEsol and the LDA: 1 value is off by 39%, 54% and 17%, or with signs 39%, 54% and 17% (mark 30%); the sign is right in 1, 1 and 1 of 1 (mark 100%). That misses.", "Undoped oxides' soft modes at room temperature, in r²SCAN+rVV10, PBEsol and the LDA: 11 values are off by a mean 17%, 27% and 15%, or with signs −14%, −27% and −9% (mark 15%). That misses.", "Undoped oxides' lattice constants at room temperature, in r²SCAN+rVV10, PBEsol and the LDA: 12 values are off by a mean 0.2%, 0.3% and 1.2%, or with signs −0.2%, −0.3% and −1.2% (mark 0.5%). That passes.", "Undoped oxides' optical permittivity, which for the first method is PBEsol's on its structure, in r²SCAN+rVV10, PBEsol and the LDA: 7 values are off by a mean 15%, 16% and 15%, or with signs 15%, 16% and 15% (mark 10%). That misses.", "Undoped oxides' gaps, mostly optical ones, in HSE06, the dielectric-dependent hybrid, r²SCAN+rVV10, PBEsol and the LDA: 18 values are off by a mean 8%, 6%, 29%, 42% and 40%, or with signs −2.6%, 3.0%, −29%, −42% and −40% (mark 10%); 11 changes are off by 38%, 20%, 38%, 48% and 43% of their mean size (mark 50%); the sign is right in 10, 11, 10, 9 and 10 of 11 (mark 80%). That passes.", "Undoped SrTiO₃ is slightly ferroelectric here in r²SCAN+rVV10 and PBEsol, but not in the LDA, so a change that undoes this can raise its permittivity. The real crystal isn't polar even when cold, because of its ions' quantum motion, which is left out here.", "A ferroelectric cell's permittivity is that of one frozen domain. So a dopant or strain that makes it more polar can lower it here, and yet raise it at room temperature, by bringing the Curie point nearer. No such permittivity has a check against measurements.", "A finer k-mesh moved a soft mode's force constant by up to 0.1 eV/Å² in rutile, anatase and SrTiO₃, which is about 3% of a permittivity of 100, and 30% of one of 1,000. Equivalent axes can differ by as much. Four cases were repeated whole on finer meshes, which moved their gaps by under 1%.", "In the first 63 repeats in Quantum ESPRESSO, with other potentials, PBEsol's 1/ε differed by a median 3%. Soft crystals differed more: KTaO₃'s permittivity was about 330 here and 2,500 there, and BaO's 109 and 75.", "A doped cell is one arrangement, and not an average over them. So the arrangement, and the cell's shape, can decide the sign of a change, and of a trend with the share.", "The learned potential slightly favours polar forms. Of the first 135 cells that were searched again from another seed, two ended lower, by 1 and 4 meV per formula unit. "], "doubts": ["Some of these results are doubtful; see the notes after them."], "static_permittivity_along_a_b_c": {"r²SCAN+rVV10": [195, 133, 133], "PBEsol": [151, 132, 132], "LDA": [670, 159, 159]}, "mean_static_permittivity": {"r²SCAN+rVV10": 154, "PBEsol": 138, "LDA": 329}, "principal_static_permittivities": {"r²SCAN+rVV10": [88.8, 170, 202], "PBEsol": [80.7, 159, 176], "LDA": [107, 211, 670]}, "optical_permittivity_along_a_b_c": {"PBEsol on the r²SCAN+rVV10 structure": [5.77, 6.01, 6.01], "PBEsol": [5.73, 5.97, 5.97], "LDA": [5.9, 6.13, 6.13]}, "along a (the most polarisable axis in PBEsol)": {"static_permittivity's_numerical_range": {"r²SCAN+rVV10": [175, 223], "PBEsol": [139, 166], "LDA": [479, 1160]}, "permittivity_between_fields_of_±1_MV_per_cm": {"r²SCAN+rVV10": 189, "PBEsol": 200, "LDA": 168}, "polarisation_gained_in_each_field_uC_per_cm2": {"r²SCAN+rVV10": [24.85, 8.53], "PBEsol": [27.32, 7.85], "LDA": [16.69, 12.8]}, "energy_stored_in_each_field_J_per_cm3": {"r²SCAN+rVV10": [4.21, 3.45], "PBEsol": [4.27, 3.41], "LDA": [4.86, 4.49]}}, "soft_mode_along_a_b_c_per_cm": {"r²SCAN+rVV10": [78, 109, 109], "PBEsol": [84, 47, 47], "LDA": [47, 38, 38]}, "its_share_of_the_ions'_permittivity": {"r²SCAN+rVV10": [0.55, 0.18, 0.18], "PBEsol": [0.19, 0.13, 0.13], "LDA": [0.94, 0.15, 0.15]}, "the_cell's_lowest_and_highest_optical_vibration_per_cm": {"PBEsol": [47, 825]}, "gap_eV": {"r²SCAN+rVV10": 2.45, "PBEsol": 2.09, "LDA": 2.0, "HSE06": 3.58, "dielectric-dependent hybrid": 3.59}, "dielectric-dependent_hybrid's_share_of_exact_exchange": 0.169, "space_group": {"r²SCAN+rVV10": "Cm, with a polar distortion", "PBEsol": "Cm, with a polar distortion", "LDA": "Cm, with a polar distortion"}, "a_b_c_A": {"r²SCAN+rVV10": [3.897, 3.892, 3.892], "PBEsol": [3.892, 3.888, 3.888], "LDA": [3.85, 3.851, 3.851]}, "angles_deg": {"r²SCAN+rVV10": [90.1, 90.0, 90.0], "PBEsol": [90.1, 90.1, 89.9], "LDA": [90.1, 90.0, 90.0]}, "volume_per_formula_unit_A3": {"r²SCAN+rVV10": 59.03, "PBEsol": 58.85, "LDA": 57.09}, "mean_polar_shift_of_Ti_along_a_b_c_A": {"r²SCAN+rVV10": [-0.034, -0.064, 0.064], "PBEsol": [-0.041, -0.07, 0.07], "LDA": [-0.008, -0.052, 0.052]}, "polarisation_of_the_ions'_shifts_by_formal_charges_uC_per_cm2": {"r²SCAN+rVV10": 12.9, "PBEsol": 14.4, "LDA": 9.6}, "mean_angle_at_the_anions_that_join_octahedra_deg": {"r²SCAN+rVV10": 169.9, "PBEsol": 168.9, "LDA": 168.8}, "what_explains_them_in_r²SCAN+rVV10": {"by_element": {"Sr": {"mean_bond_A": 2.717, "shortest_bond_A": 2.559, "coordination": 11.2, "largest_shift_A": 0.16, "mean_PBEsol_born_charge_along_a_b_c_e": [2.54, 2.52, 2.52]}, "Na": {"mean_bond_A": 2.718, "shortest_bond_A": 2.405, "coordination": 10.8, "largest_shift_A": 0.07, "mean_PBEsol_born_charge_along_a_b_c_e": [1.19, 1.16, 1.16]}, "Ti": {"mean_bond_A": 1.942, "shortest_bond_A": 1.868, "coordination": 5.8, "largest_shift_A": 0.14, "mean_PBEsol_born_charge_along_a_b_c_e": [6.59, 6.94, 6.94]}, "O": {"largest_shift_A": 0.31, "mean_PBEsol_born_charge_along_a_b_c_e": [-3.0, -3.18, -3.18]}, "F": {"largest_shift_A": 0.36, "mean_PBEsol_born_charge_along_a_b_c_e": [-2.73, -1.14, -1.14]}}, "framework's_bonds": {"ideal": 48, "lost": 0, "new": 0}, "valence_edge": {"over_the_mean_potential_at_the_oxygen_cores_eV": 122.25, "elements'_shares": {"O": 0.98}}, "conduction_edge": {"over_the_mean_potential_at_the_oxygen_cores_eV": 124.7, "elements'_shares": {"Ti": 0.92, "O": 0.05}}}, "changes": {"from": "perovskite SrTiO₃, stress-free", "1000 over the mean static permittivity": {"r²SCAN+rVV10": 5.0, "PBEsol": 4.1, "LDA": 1.5, "methods_agree_on_the_sign": "yes"}, "the permittivity between fields of ±1 MV/cm along the most polarisable axis": {"r²SCAN+rVV10": -50.0, "PBEsol": -67.0, "LDA": -27.0, "methods_agree_on_the_sign": "yes"}, "the gap, in eV": {"r²SCAN+rVV10": 0.07, "PBEsol": -0.03, "LDA": 0.02, "HSE06": 0.09, "dielectric-dependent hybrid": 0.17, "methods_agree_on_the_sign": "no"}}, "r²SCAN+rVV10_structure": {"cell_A": [[7.795, 0.003, -0.003], [0.003, 7.784, -0.009], [-0.003, -0.009, 7.784]], "fractional_positions": {"Sr": "0.9992 0.9938 0.0062; 0.9986 0.9923 0.4984; 0.9986 0.5016 0.0077; 0.4985 0.9883 0.0117; 0.4986 0.9928 0.4967; 0.4986 0.5033 0.0072; 0.4984 0.5034 0.4966", "Na": "0.9928 0.5037 0.4963", "Ti": "0.2435 0.2487 0.2598; 0.2616 0.2440 0.7560; 0.2458 0.7446 0.2554; 0.2435 0.7402 0.7513; 0.7469 0.2481 0.2582; 0.7387 0.2442 0.7558; 0.7509 0.7442 0.2558; 0.7469 0.7418 0.7519", "O": "0.2223 0.2535 0.9927; 0.0018 0.2445 0.2693; 0.2571 0.0023 0.2473; 0.2770 0.2494 0.4997; 0.2223 0.0073 0.7465; 0.2571 0.7527 0.9977; 0.0016 0.7582 0.2418; 0.2495 0.5012 0.2451; 0.2495 0.7549 0.4988; 0.0018 0.7307 0.7555; 0.2770 0.5003 0.7506; 0.7801 0.2534 0.9927; 0.5026 0.2559 0.2233; 0.7464 0.0022 0.2472; 0.7256 0.2495 0.4997; 0.5007 0.2243 0.7757; 0.7801 0.0073 0.7466; 0.7464 0.7528 0.9978; 0.5018 0.7460 0.2540; 0.7546 0.5013 0.2454; 0.7546 0.7546 0.4987; 0.5026 0.7767 0.7441; 0.7256 0.5003 0.7505", "F": "0.0009 0.2856 0.7144"}}, "notes_on_the_results": {"doubts": ["In the LDA a vibration that carries a dipole is so soft that the static permittivity along a (the most polarisable axis in PBEsol) is uncertain by more than 20%.", "The functionals differ more than twofold on the static permittivity along a (the most polarisable axis in PBEsol).", "In r²SCAN+rVV10, PBEsol and the LDA a field of 1 MV/cm seems to switch the cell to another polarisation or form, which may even lie slightly lower, so the permittivity between the fields includes that jump, and may not be reversible.", "In r²SCAN+rVV10, PBEsol and the LDA the cell is polar, so its permittivity may be a frozen ferroelectric's, and far from that at room temperature."]}, "run_times": ["a search with the learned potential PET-MAD (40 atoms): 232 s on 16 vCPUs (AMD EPYC).", "PBEsol relaxation in VASP, 3 runs (40 atoms): 418 to 755 s each on 32 vCPUs (AMD EPYC, Intel Xeon).", "PBEsol forces on displaced atoms in VASP, 8 runs (40 atoms): 1,067 to 2,066 s each on 32 vCPUs (AMD EPYC, Intel Xeon).", "r²SCAN+rVV10 relaxation in VASP, 2 runs (40 atoms): 879 to 1,332 s each on 32 vCPUs (AMD EPYC).", "PBEsol permittivity and Born charges by perturbation theory in VASP, 2 runs (40 atoms): 2,043 to 2,683 s each on 32 vCPUs (AMD EPYC).", "r²SCAN+rVV10 forces on displaced atoms in VASP, 7 runs (40 atoms): 870 to 1,434 s each on 32 vCPUs (AMD EPYC, Intel Xeon).", "r²SCAN+rVV10 forces on a crystal that slides across the grid in VASP, 2 runs (40 atoms): 231 to 1,705 s each on 16 vCPUs (Intel Xeon).", "r²SCAN+rVV10 relaxation under constant forces in VASP, 6 runs (40 atoms): 1,122 to 1,784 s each on 32 vCPUs (AMD EPYC, Intel Xeon).", "r²SCAN+rVV10 levels on a fine mesh in VASP (40 atoms): 858 s on 32 vCPUs (AMD EPYC).", "PBEsol relaxation under constant forces in VASP, 3 runs (40 atoms): 290 to 1,272 s each on 32 vCPUs (AMD EPYC).", "PBEsol levels on a fine mesh in VASP, 2 runs (40 atoms): 729 to 733 s each on 32 vCPUs (AMD EPYC).", "LDA relaxation in VASP (40 atoms): 813 s on 32 vCPUs (AMD EPYC).", "LDA forces on displaced atoms in VASP, 3 runs (40 atoms): 432 to 1,154 s each on 32 vCPUs (AMD EPYC, Intel Xeon).", "LDA permittivity and Born charges by perturbation theory in VASP (40 atoms): 1,947 s on 32 vCPUs (Intel Xeon).", "LDA relaxation under constant forces in VASP, 2 runs (40 atoms): 403 to 431 s each on 32 vCPUs (Intel Xeon).", "LDA levels on a fine mesh in VASP (40 atoms): 667 s on 32 vCPUs (AMD EPYC).", "HSE06 single point in VASP (40 atoms): 1,238 s on 32 vCPUs (AMD EPYC).", "dielectric-dependent hybrid single point in VASP (40 atoms): 998 s on 32 vCPUs (AMD EPYC)."]}